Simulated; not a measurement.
{"formula": "Sc4RuRh2", "space_group": "R-3m", "property": "plasma frequency and Fermi velocity", "method": {"name": "r²SCAN", "program": "The DFT code and BoltzTraP2 26.3.1", "known_error": "In our tests on 28 metals, its plasma frequencies missed the measured ones by 13% in the median and were mostly too high, most of all in the magnets Fe and FeSn, at 1.7 and 2.6 times the measured."}, "notes": ["BoltzTraP2 interpolated the bands from 3818 irreducible k-points. The sums over the Fermi surface are at 300 K, without spin–orbit coupling. The plasma frequency is Drude's, unscreened. All electrons are taken to have one mean free path λ, which isn't calculated. Correlations that make electrons heavier are left out."], "values": {"plasma_frequency_eV": 2.67, "rms_fermi_velocity_1e5_m_per_s": 3.03, "resistivity_times_mean_free_path_1e-16_ohm_m2": 22.4, "lowest_plasma_frequency_eV": 2.62, "highest_plasma_frequency_eV": 2.78, "resistivity_times_mean_free_path_along_best_axis_1e-16_ohm_m2": 20.8, "resistivity_times_mean_free_path_along_worst_axis_1e-16_ohm_m2": 23.2}, "structure": {"cell": {"a": 4.536, "c": 21.867}, "sites": [["Sc", "6c", 0, 0, 0.1252], ["Sc", "6c", 0, 0, 0.3761], ["Ru", "3a", 0, 0, 0], ["Rh", "6c", 0, 0, 0.2512]], "relaxed_in": "r²SCAN", "starting_structure": "a calculated one from the Alexandria database"}, "ground_state": {"method": "r²SCAN", "program": "dft", "energy_above_hull_meV_per_atom": 83, "magnetic_order": "none"}, "notes_on_the_results": {"notes": ["The plasma frequency is 2.62 eV in the ab plane and 2.78 along c, with a root mean square of 2.67. On their own k-mesh, these sums have 0.55 states per eV and atom at the Fermi level.", "The resistivity times λ is 23.2 × 10⁻¹⁶ Ω m² in the ab plane and 20.8 along c, with a harmonic mean of 22.4."]}, "run_times": {"this_property": ["r²SCAN single point with band energies, 2 runs (7 atoms, 392 k-points): 9 s (bands at 169 k-points) and 10 s (bands at 80 k-points) on 4 vCPUs (AMD EPYC).", "r²SCAN single point with band energies, 9 runs (7 atoms, 392 k-points): from 7 s (bands at 320 k-points) to 15 s (bands at 1,273 k-points) on 16 vCPUs (AMD EPYC), summing to 1.7 min.", "BoltzTraP2, band interpolation and Boltzmann transport, 4 runs (7 atoms, 4 bands): from 3 s (80 irreducible k-points) to 8 s (1,248 irreducible k-points) on 4 vCPUs (AMD EPYC), summing to 19 s.", "BoltzTraP2, band interpolation and Boltzmann transport (7 atoms, 4 bands, 3,818 irreducible k-points): 52 s on 32 vCPUs (AMD EPYC).", "Together these used 57 vCPU-minutes."]}}